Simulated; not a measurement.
{"formula": "BaMg2Ag2", "space_group": "I4/mmm", "property": "relaxed structure and formation energy", "method": {"name": "r²SCAN", "program": "dft", "known_error": "On alloys and other crystals with few anions or none in our tests, it missed measured formation enthalpies by 0.05 eV per atom and volumes by 1.5% on average. Its competing phases and elements may have used any of our builds. Put on one zero, their energies agreed within 0.13 meV per atom in nine of ten, but about one magnetic run in fifty ended in another state."}, "notes": ["A learned potential took the relaxation's first steps, and DFT finished it. No distortion of lower symmetry was looked for, except any that an order of spins or orbitals brings, so the crystal may be unstable against one.", "The hull is built from a list of measured and predicted phases of these elements, in the same method. Most of those were relaxed by a learned potential and then loosely by DFT, which in a few left the potential's cell as it was.", "In our tests the cohesive energies of 22 transition metals missed by 0.4 eV per atom on average, and a compound carries its elements' errors in proportion.", "The states at the Fermi level are averaged over about 0.1 eV.", "The formation energy is relative to bcc Ba, hcp Mg and fcc Ag.", "Our list of phases has no other structure of this formula, so none was compared."], "structure": {"cell": {"a": 4.557, "c": 12.805}, "sites": [["Ba", "2a", 0, 0, 0], ["Mg", "4d", 0, 0.5, 0.25], ["Ag", "4e", 0, 0, 0.3848]], "relaxed_in": "r²SCAN", "before_relaxation": {"source": "a calculated one from the Open Quantum Materials Database", "space_group": "I4/mmm", "cell": {"a": 4.571, "c": 12.813}, "sites": [["Ba", "2a", 0, 0, 0], ["Mg", "4d", 0, 0.5, 0.25], ["Ag", "4e", 0, 0, 0.3843]]}}, "values": {"formation_energy_eV_per_atom": -0.207, "energy_above_hull_meV_per_atom": 14, "cohesive_energy_eV_per_atom": 2.45, "band_gap_eV": 0.0, "states_at_fermi_level_per_eV_per_atom": 0.5, "unenhanced_sommerfeld_coefficient_mJ_per_K2_per_mol_of_atoms": 1.19, "density_g_per_cm3": 5.02, "volume_Å3_per_atom": 26.59, "magnetic_order": "none", "dimensions_of_bonding": 3, "is_polar": false, "nearest_neighbours_Å": {"Mg–Ag": 2.86, "Ba–Ag": 3.54}, "neighbours": {"Ba": "8 Ag at 3.54 Å and 8 Mg at 3.93 Å", "Mg": "4 Ag at 2.86 Å, 4 Mg at 3.22 Å and 4 Ba at 3.93 Å [distorted cuboctahedron]", "Ag": "4 Mg at 2.86 Å, 1 Ag at 2.95 Å and 4 Ba at 3.54 Å"}, "lowest_mixture_of_other_formulas": [{"formula": "BaMg4Ag2", "space_group": "P4_2/mnm", "share_of_atoms": 0.7, "formation_energy_eV_per_atom": -0.191, "structure_is_from": "Alexandria"}, {"formula": "BaAg2", "space_group": "P6/mmm", "share_of_atoms": 0.3, "formation_energy_eV_per_atom": -0.291, "structure_is_from": "the Materials Project"}], "energy_above_that_mixture_meV_per_atom": 14}, "notes_on_the_results": {"notes": ["The BaAg₂ in the mixture lies 7 meV per atom below a measured form, which is in space group Imma (COD 2009180).", "The relaxed crystal is itself among the listed phases, one from OQMD.", "No lower state came from starting with parallel spins."]}, "run_times": {"relaxation_and_ground_state": ["The learned potential PET-MAD, first guess at the structure, which DFT may not use (5 atoms): 11 s on 4 vCPUs (AMD EPYC).", "r²SCAN single point, 5 runs (5 atoms): from 8 s (243 k-points, light settings) to 15 s (800 k-points) on 4 vCPUs (AMD EPYC), summing to 55 s.", "r²SCAN relaxation (5 atoms, 256 k-points, 6 steps): 16 s on 4 vCPUs (AMD EPYC).", "r²SCAN relaxation (5 atoms, 800 k-points, 5 steps): 12 s on 16 vCPUs (AMD EPYC).", "r²SCAN single point with band energies (5 atoms, 400 k-points, bands at 153 k-points): 15 s on 4 vCPUs (AMD EPYC).", "Together these used 9.7 vCPU-minutes."]}}